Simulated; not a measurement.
{"formula": "BaAgSb", "space_group": "P6_3/mmc", "property": "surface energy and band edges", "of": {"face": "(1 0 -1 1)", "termination": "half a plane of Ba, with Ag at 0.32 Å beneath it as cut"}, "method": {"name": "r²SCAN+rVV10 on a slab, with HSE06 for the band edges that are marked so", "program": "dft", "known_error": "In our tests on ten faces, ionisation energies were on average 0.4 eV off in HSE06 and 0.8 in r²SCAN, and up to 1.1 and 1.7 too low (MgO), and seven faces' affinities 0.3 and 0.4 eV off on average, and up to 0.9 and 1.2; the surface energy is untested."}, "notes": ["Those differ slightly, which adds to the error of any difference between the runs, and can by itself fail a check.", "The cut leaves half of one plane on each side, and a face that ends in a whole plane can have very different values.", "The cut breaks 14.3 Ba–Ag (3.62 Å), 10.2 Ba–Sb (3.62 Å) and 4.1 Ag–Sb (2.80 Å) bonds per nm², for the two new faces together.", "The Ba–Ag pairs were taken for bonds by their distances alone. Here those atoms are at most weakly bonded to each other, so those pairs are better read as contacts.", "The slab is bare and stoichiometric. A learned potential (PET-OMat) chose its cut and starting positions, from which r²SCAN+rVV10 relaxed it, with its middle held. A reconstruction may have been missed.", "The remaining notes are on the crystal's structure and ground state.", "With spin–orbit coupling a gap in r²SCAN+rVV10 is usually too narrow, so it needn't be nearer the real one than the gap without."], "caution": "The crystal's structure or ground state is in some doubt; see the notes after the results.", "values": {"surface_energy_J_per_m2": 0.81, "ionisation_energy_eV": 2.44, "electron_affinity_eV": 2.18, "ionisation_energy_hse06_eV": 2.47, "electron_affinity_hse06_eV": 1.97, "gap_at_face_eV": 0.26, "tensile_surface_stress_averaged_over_directions_N_per_m": 0.0, "outer_atoms_move_out_from_slab_middle_A": {"Ba": -0.34}}, "structure": {"cell": {"a": 4.843, "c": 9.202}, "sites": [["Ba", "2a", 0, 0, 0], ["Ag", "2c", "1/3", "2/3", 0.25], ["Sb", "2d", "1/3", "2/3", 0.75]], "relaxed_in": "r²SCAN+rVV10", "starting_structure": "a calculated one from the Materials Project", "slab": {"atoms": 72, "thickness_A": 22.9, "surface_cell": {"a": 9.69, "b": 10.4, "gamma": 76.5}}}, "ground_state": {"method": "r²SCAN+rVV10", "program": "dft", "energy_above_hull_meV_per_atom": 0, "magnetic_order": "none"}, "notes_on_the_results": {"notes": ["The values leave out spin–orbit coupling, which takes the crystal's gap from 0.26 to 0.10 eV, and can move both band edges.", "The remaining notes are on the crystal's structure and ground state.", "In r²SCAN+rVV10, a gap as narrow as this crystal's is often half the real one, or less."]}, "run_times": {"this_property": ["The learned potential PET-OMat, first guess at the structure, which DFT may not use (6 atoms): 11 s on 4 vCPUs (AMD EPYC).", "The learned potential PET-OMat, screening and relaxations of candidate slabs, 4 runs (at most 128 atoms): from 21 s (1 face) to 2.7 min (13 faces) on 16 vCPUs, summing to 4.6 min.", "r²SCAN+rVV10 relaxation in a fixed cell, 7 runs (cell with vacuum): from 28 s (24 atoms, 15 k-points, 4 steps) to 86 s (72 atoms, 9 k-points, 4 steps) on 16 vCPUs (AMD EPYC), summing to 6.2 min.", "r²SCAN+rVV10 single point, 8 runs: from 19 s (30 atoms, 8 k-points, cell with vacuum) to 1.7 min (72 atoms, 9 k-points, cell with vacuum) on 16 vCPUs (AMD EPYC), summing to 5.7 min.", "r²SCAN+rVV10 single point, 2 runs: 26 s (6 atoms, 198 k-points) and 31 s (12 atoms, 81 k-points) on 4 vCPUs (AMD EPYC).", "r²SCAN+rVV10 single point with band energies, 2 runs (cell with vacuum): 71 s (42 atoms, 18 k-points, bands at 18 k-points) and 2.6 min (72 atoms, 9 k-points, bands at 14 k-points) on 16 vCPUs (AMD EPYC).", "r²SCAN+rVV10 single point with band energies, 2 runs (6 atoms, bands at 1 k-point): 7 s (108 k-points) and 12 s (144 k-points) on 4 vCPUs (AMD EPYC).", "HSE06 single point (6 atoms, 108 k-points): 18 s on 16 vCPUs (AMD EPYC).", "HSE06 single point, 2 runs (cell with vacuum): 24 min (24 atoms, 15 k-points) and 2.4 h (30 atoms, 8 k-points) on 16 vCPUs (AMD EPYC).", "HSE06 single point (48 atoms, 4 k-points, cell with vacuum): 2.3 h on 32 vCPUs (AMD EPYC).", "r²SCAN+rVV10 single point, 2 runs (cell with vacuum): 53 s (24 atoms, 15 k-points) and 3.7 min (36 atoms, 84 k-points) on 16 vCPUs.", "r²SCAN+rVV10 single point with band energies (36 atoms, 84 k-points, bands at 22 k-points, cell with vacuum): 5.8 min on 16 vCPUs (AMD EPYC).", "Together these used 128 vCPU-hours.", "These runs were for 3 cuts of its faces together."]}}